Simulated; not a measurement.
{"formula": "Fr2EuAgBr6", "space_group": "Fm-3m", "property": "optical response and colour of a metal", "method": {"name": "r²SCAN+rVV10", "program": "dft", "known_error": "In our tests on 21 metals, its reflectance near 633 nm missed the measured one by 4 percentage points in the median, but by 19 to 28 in copper, TiN and AuAl₂, and in an earlier test by 38 in VN."}, "notes": ["The spectrum is that of independent particles, without local fields or spin–orbit coupling. The free electrons' damping isn't calculated, but taken as 0.1 eV. The transitions between bands are smeared by 0.1 eV, and their lifetimes, which would smooth peaks and dips, are left out.", "A reflectance is a flat surface's at normal incidence, and the colour is that of its mirror reflection in daylight. They and ε are means over polarisations. The film is free-standing and has that mean ε, and the sunlight is AM1.5G. The sphere is far smaller than the wavelength, and a value for a range is a mean over photon energy.", "The lowest plasmon is taken as the first energy at which ε₁ rises through zero with an ε₂ under 2, or under 5 if that zero is sharp. The strongest peak of energy loss can lie far higher.", "The remaining notes are on the crystal's structure and ground state.", "Nearly all the compounds of Fr from which the hull is built are copies of like elements' compounds, so a missing competing phase is likelier than usual.", "r²SCAN can make the volume of a compound of divalent Eu 5% too small. It also binds trivalent Eu too weakly, by about 0.6 eV for each Eu atom beyond its usual error, in our test against measurement."], "caution": "The crystal's structure or ground state is in some doubt; see the notes after the results.", "values": {"unscreened_plasma_energy_of_free_electrons_eV": 0.99, "lowest_plasmon_eV": 0.96, "interband_onset_eV": null, "width_of_clear_window_above_plasmon_eV": 0.0, "reflectance_percent": {"450 nm": 9, "550 nm": 8, "633 nm": 8, "650 nm": 7}, "permittivity_at_633_nm": {"ε1": 3.0, "ε2": 0.28}, "interband_ε2": {"0.5 eV": 4.9, "0.75 eV": 4.6, "1 eV": 0.89, "1.25 eV": 0.45, "1.5 eV": 0.31, "2 eV": 0.3, "3 eV": 0.08, "5 eV": 1.4}, "colour_CIELAB": {"L*": 33, "a*": 0, "b*": -5, "C*": 5}, "sunlight_absorbed_by_an_opaque_piece_percent": 90, "daylight_through_a_10_nm_film_percent": 97, "width_of_hyperbolic_range_eV": null, "absorption_of_a_small_sphere_in_water_um2_per_um3": {"400 to 700 nm": 0.87, "700 to 1350 nm": 2.9}, "mean_interband_ε2_from_800_to_2500_nm": 2.0}, "structure": {"cell": {"a": 11.256}, "sites": [["Fr", "8c", 0.25, 0.25, 0.25], ["Ag", "4a", 0, 0, 0], ["Eu", "4b", 0.5, 0.5, 0.5], ["Br", "24e", 0.2469, 0, 0]], "relaxed_in": "r²SCAN+rVV10", "starting_structure": "a guess, made by putting other elements into another crystal's structure, with its cell estimated from like compounds, by learned potentials and a fit to DFT's volumes"}, "ground_state": {"method": "r²SCAN+rVV10", "program": "dft", "energy_above_hull_meV_per_atom": 0, "magnetic_order": "ferromagnetic"}, "notes_on_the_results": {"notes": ["The mean ε₁ first rises through zero at 0.50 eV, but with an ε₂ of 5.6 that is too damped to count as a plasmon. The lowest zero that is sharp, or has little loss, is the plasmon at 0.96 eV.", "Up to 8 eV, the mean ε₂ of the transitions between bands has local peaks of 0.24 at 2.7 eV, 4.4 at 6.5 eV and 5.1 at 7.3 eV. It is already over 1 at 0.3 eV, the lowest energy that is looked at, so no onset is given. But it falls under 1 higher up. Counting only energies below 5 eV, it stays there longest from 0.99 eV, and that stretch ends at 4.87 eV. It is over 1 at the plasmon, so no clear window, in which it would stay under 1, opens there.", "Between 0.5 and 5 eV, a small sphere of it in water absorbs with its most prominent peak at 0.84 eV, where its cross-section for each volume is 18 μm² per μm³ and ε is −1.1 + 2.5i. The sphere's plasmon needs ε₁ near −3.5 and a small ε₂.", "From 0.39 eV to 0.54 eV, ε₁ is negative for one polarisation and positive for another. But to count as hyperbolic it has to be larger in size than ε₂ in both, and no such range is 0.05 eV wide. Within that stretch it comes nearest at 0.48 eV, where ε is −1.0 + 5.4i at 45° from b and 1.1 + 6.7i at 55° from b.", "These are the figures of the magnetic order that is given, and can change much with that order. The plasma energy and colour can be far off if the moments are false. Its magnetic order, with its orbitals, has less symmetry than the structure, and so adds to any difference between polarisations. Domains, or warmth, would average that part out. r²SCAN+rVV10 misplaces the f levels of Eu, so the transitions from or to them are unreliable.", "The order of its spins splits polarisations that the structure makes alike, so its contrast between polarisations and any hyperbolic range may owe something to that order, and aren't given as values.", "The remaining notes are on the crystal's structure and ground state.", "Its Eu has a moment of about 6 μB, which marks it as trivalent, or nearly so. The real trivalent ion has no moment in its ground state, since its orbital moment, which is left out here, cancels its spin. r²SCAN+rVV10 also puts its one empty majority-spin 4f level at or just above the Fermi level, which closes any real gap or makes it far too narrow.", "A distortion to a lower symmetry strains the crystal by up to 0.6% and shifts atoms by up to 0.02 Å, which is averaged out in the structure that is given.", "r²SCAN puts europium's filled 4f states too high, which often closes a gap, and then makes its magnetic order unreliable. In that functional the crystal's electrons nearly fill whole bands, so the real one may well be a semiconductor.", "r²SCAN+rVV10 can choose the wrong magnetic order in a metal."]}, "run_times": {"this_property": ["r²SCAN+rVV10 single point with independent-particle optics (10 atoms, 7×7×7 k-mesh, 107 empty bands, k·p interpolation between the k-points, spin-polarised): 10 min on 16 vCPUs (AMD EPYC)."]}}